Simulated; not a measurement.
{"molecule": "SeMe(OSiMe3)", "what": "The cross section and rate for the ionisation of methyl(trimethylsiloxo)selenium by electrons, with its polarisability, in the gas", "formula": "C4H12OSeSi", "ligands": {"Me": "methyl", "OSiMe3": "trimethylsiloxo"}, "about": "Each species is calculated as one molecule in vacuum, in its lowest form found. Molecules are chosen to fill series, and some have never been made.", "series": ["The ions of MMe(OSiMe3), in the gas", "The ions of Se(OSiMe3)X, in the gas", "The ions of SeMeX, in the gas"], "method": {"structure": "The lowest form found of the neutral, a singlet, from starts that the learned potential OrbMol-v2 proposed. It was relaxed in ωB97X-D3(BJ), in PySCF.", "cross_section": "The binary-encounter-Bethe (BEB) model of Kim and Rudd (Phys. Rev. A 50, 3954), a formula with no fitted constant, on the binding and kinetic energies of Hartree–Fock orbitals from PySCF 2.15.1. Those are in def2-TZVP. The level with the largest share (95%) of the orbital that ωB97X-D3(BJ)'s ion lacks is moved to ωB97M-V's vertical ionisation energy, as is any that lies above that, and the others keep Hartree–Fock's energies, which are often too deep. The rates depend strongly on those levels, so they're rougher than the peak. It's the total over all the ions that a collision gives, but leaves out excitation followed by autoionisation. Orbitals of like energies are listed together. Atoms beyond Ne have that basis uncontracted, and SBKJC core potentials, after Huo and Kim (Chem. Phys. Lett. 319, 576). Ionisation from those cores is left out.", "on_G₀W₀'s_levels": "The same sum, on ωB97X-D3(BJ)'s orbitals in that basis, with their binding energies from PySCF's G₀W₀ (density-fitted, by analytic continuation), and with no level moved. Each estimates a band of the photoelectron spectrum, without spin–orbit coupling, though beyond about 20 eV a real band often breaks up into satellites. Levels that DFT puts deeper than 40 eV only keep DFT's energies, and are marked so. A level's make-up is Löwdin's, in the free atoms' orbitals.", "dipole_and_polarisability": "ωB97M-V without its VV10 term, in PySCF, with all electrons in x2c-TZVPPall and diffuse functions. The polarisability is the electronic part alone, from the dipole in small static fields."}, "checks_against_measurements": ["On 13 measured peak cross sections of main-group molecules (etchants, CO2 and halides of Si, Ga, Ge and Sn), BEB on Hartree–Fock's levels is off by a mean of 1.54 Å² (20.6%), and it misses the limits that were set beforehand (20% in values, 50% in their differences, and 85% of those with the right sign). Its mean signed error is -9.8%, and its largest is 3.71 Å². Its differences between related molecules are 38% off, and 10 of the 11 that are clearly not zero have the right sign. On those 13, BEB on G₀W₀'s levels is off by 22.7%, and misses the limits too. On 7 more (alcohols, oxides of nitrogen and C2H2), which are too few to judge, the two are off by 12.5% and 20.6%, or 16.1% and 19.5% with a rough value for SiMe4.", "The rates, and the cross sections away from the peak, aren't checked.", "On 240 measured photoelectron bands up to 20 eV, of 50 small closed-shell molecules with no metal (matched in order), G₀W₀ is off by a mean of 0.24 eV (1.6%) and at most 1.0 eV, which passes the limit of 3% that was set beforehand. On 58 measured first bands of closed shells, many with heavy atoms, G₀W₀ is off by a mean of 0.15 eV (1.3%) and at most 0.5 eV, which passes the limit of 3% that was set beforehand. Radicals' aren't checked.", "On 16 measured polarisabilities (of hydrides, halides, three metallocenes and OsO4), ωB97M-V is off by a mean of 0.31 Å³ (3.6%), which passes the limit of 6% that was set beforehand, as do its trends. It had no case like this one, so this counts as unchecked."], "vertical_ionisation_energy_eV": {"ωB97M-V": 8.23, "PBE0-D3(BJ)": 8.1, "r²SCAN-D4": 8.03, "B2GP-PLYP-D3(BJ)": 8.18, "CCSD(T)": 8.29}, "Hartree–Fock_orbitals_[binding_eV,kinetic_eV,electrons]": [[8.8, 22.4, 2, "moved to the ionisation energy"], [11.2, 37.2, 2], [11.5, 31.7, 2], [12.0, 27.3, 2], [14.1, 38.0, 4], [14.4, 28.6, 4], [14.8, 28.9, 2], [15.2, 26.5, 4], [15.5, 26.7, 2], [15.7, 33.1, 2], [16.2, 26.5, 4], [17.9, 34.9, 2], [22.8, 27.7, 2], [25.1, 33.0, 4], [26.2, 29.6, 2], [27.3, 28.4, 2], [35.9, 66.9, 2], [305.1, 435.9, 8], [559.3, 794.5, 2]], "BEB_cross_section_Å²": {"10 eV": 0.47, "12 eV": 1.08, "15 eV": 2.7, "20 eV": 7.18, "30 eV": 13.6, "50 eV": 18.8, "70 eV": 19.8, "100 eV": 19.2, "200 eV": 15.0, "500 eV": 8.73, "1000 eV": 5.26}, "its_peak": {"eV": 72, "Å²": 19.8}, "BEB_rate_coefficient_for_Maxwellian_electrons_m³_per_s": {"kT = 2 eV": {"value": 6.5e-16, "with_the_methods'_highest_and_lowest_ionisation_energies": [6.3e-16, 7.1e-16]}, "kT = 3 eV": {"value": 4.4e-15, "with_the_methods'_highest_and_lowest_ionisation_energies": [4.4e-15, 4.7e-15]}, "kT = 5 eV": {"value": 2.7e-14, "with_the_methods'_highest_and_lowest_ionisation_energies": [2.7e-14, 2.8e-14]}, "kT = 10 eV": {"value": 1.4e-13, "with_the_methods'_highest_and_lowest_ionisation_energies": [1.4e-13, 1.4e-13]}}, "on_G₀W₀'s_levels": {"G₀W₀_levels_[binding_eV,kinetic_eV,electrons,make-up]": [[8.4, 24.8, 2, "83% Se 4p"], [10.2, 43.3, 2, "41% C 2p, 36% O 2p"], [10.8, 32.9, 2, "63% C 2p"], [11.3, 30.1, 2, "46% C 2p"], [12.7, 42.4, 2, "46% O 2p, 28% C 2p"], [12.9, 37.4, 2, "32% O 2p, 28% C 2p"], [13.5, 29.2, 4, "54% C 2p, 34% H 1s"], [14.0, 28.3, 4, "54% C 2p, 32% H 1s"], [14.4, 25.9, 4, "55% C 2p, 32% H 1s"], [14.5, 28.8, 2, "46% C 2p, 22% H 1s"], [15.0, 25.9, 4, "53% C 2p, 27% H 1s"], [16.2, 32.6, 2, "30% O 2p, 29% C 2p"], [20.4, 30.0, 2, "36% Se 4s"], [22.1, 33.8, 4, "52% C 2s, 37% H 1s"], [22.9, 30.2, 2, "49% C 2s, 33% H 1s"], [23.9, 28.9, 2, "35% C 2s, 26% Se 4s"], [30.1, 64.9, 2, "69% O 2s"], [279.2, 435.5, 8, "99% C 1s", "DFT's"], [522.8, 793.9, 2, "100% O 1s", "DFT's"]], "BEB_cross_section_Å²": {"10 eV": 0.398, "12 eV": 1.24, "15 eV": 3.43, "20 eV": 8.65, "30 eV": 15.8, "50 eV": 21.3, "70 eV": 22.2, "100 eV": 21.3, "200 eV": 16.6, "500 eV": 9.56, "1000 eV": 5.75}, "its_peak": {"eV": 70, "Å²": 22.2}, "BEB_rate_coefficient_for_Maxwellian_electrons_m³_per_s": {"kT = 2 eV": 7.1e-16, "kT = 3 eV": 5.2e-15, "kT = 5 eV": 3.2e-14, "kT = 10 eV": 1.6e-13}, "agreement": "Its first level, at 8.35 eV, is 1% above ωB97M-V's vertical ionisation energy. Its peak is 12% above that on Hartree–Fock's levels, and its rate at kT = 3 eV is 17% above theirs."}, "in_ωB97M-V": {"dipole_moment_D": 1.46, "mean_polarisability_Å³": 15.9}, "atoms_in_ωB97X-D3(BJ)_Å": "Se 0.000 0.000 0.000; C 0.811 1.706 0.368; H 0.924 1.862 1.448; H 0.205 2.506 -0.078; H 1.802 1.689 -0.109; C -1.871 -2.088 2.253; Si -1.949 -0.223 2.243; C -0.737 0.468 3.485; C -3.677 0.375 2.599; O -1.607 0.357 0.711; H -2.149 -2.482 3.244; H -0.855 -2.445 2.020; H -2.564 -2.515 1.510; H -0.763 1.570 3.501; H -0.984 0.111 4.498; H 0.292 0.147 3.259; H -4.388 -0.015 1.854; H -3.726 1.475 2.574; H -4.009 0.040 3.596", "run_times": ["ωB97X-D3(BJ) relaxations of a neutral species, with its vibrations, and its single points in four functionals and with spin–orbit coupling, and its ions at that structure, its Hartree–Fock orbitals and its dipole in small fields, in PySCF (19 atoms): 724 s on 8 vCPUs (AMD EPYC).", "ωB97X-D3(BJ) single points of a neutral and its cation, with the neutral's Hartree–Fock orbitals and G0W0 levels, in PySCF (19 atoms): 132 s on 8 vCPUs (Intel Xeon)."]}